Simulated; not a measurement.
{"material": "amorphous Sb₄₃Te₅₇", "nominal_atomic_percent": {"Sb": 43.0, "Te": 57.0}, "how_its_cells_were_made": "A learned potential (a NEP) cooled 6 melts of about 100 atoms (starting temperature 1200 K) at 2.1 to 6.3 K/ps, under 0.3 GPa, and another, PET-MAD, annealed them. VASP, in r²SCAN+rVV10 without spin, then relaxed each glass's atoms and volume at 0 K. The melts were cooled under a load, which was chosen to bring six trial glasses near their measured densities. So fast a quench leaves more disorder than a real glass has, and the composition may really crystallise or unmix.", "cell": "Number 1 of 6. One cell's values scatter about the glass's.", "atoms_in_the_cell": {"Sb": 42, "Te": 56}, "structure": {"method": "A learned potential's quench, last relaxed in r²SCAN+rVV10 by our DFT code.", "cubic_cell_side_angstrom": 15.163, "positions_angstrom": {"Sb": [[10.16, 9.02, 12.38], [0.77, 12.13, 3.58], [14.1, 9.27, 8.42], [14.84, 5.61, 13.28], [13.32, 15.09, 10.96], [14.3, 13.43, 7.01], [11.31, 4.33, 11.4], [9.65, 15.0, 3.96], [2.75, 3.8, 0.29], [6.06, 12.1, 13.45], [9.33, 13.47, 11.35], [3.86, 11.13, 1.59], [13.06, 11.08, 3.37], [10.96, 8.23, 5.9], [14.08, 8.33, 12.48], [5.34, 3.29, 6.13], [2.46, 14.79, 11.0], [7.24, 2.81, 0.69], [9.83, 2.01, 7.64], [10.12, 5.44, 14.53], [4.98, 7.19, 1.86], [1.5, 0.32, 2.19], [6.52, 4.57, 11.78], [12.35, 11.89, 14.22], [9.52, 4.19, 1.98], [2.08, 8.63, 5.36], [2.38, 3.66, 12.53], [6.84, 11.76, 7.94], [13.78, 5.38, 10.3], [7.6, 9.93, 1.69], [6.26, 7.19, 7.07], [6.19, 8.61, 11.02], [9.3, 11.16, 3.74], [12.39, 2.75, 4.7], [3.38, 13.62, 7.17], [6.11, 0.72, 9.59], [12.56, 3.95, 14.0], [0.95, 4.84, 6.86], [5.26, 0.46, 2.75], [2.25, 10.71, 11.94], [0.27, 4.48, 2.77], [3.66, 6.42, 8.28]], "Te": [[11.02, 1.67, 10.5], [7.04, 14.66, 12.67], [0.44, 13.22, 0.91], [12.74, 5.17, 3.0], [4.91, 9.55, 7.88], [6.47, 12.71, 1.01], [12.73, 10.86, 11.12], [5.66, 0.55, 6.67], [3.76, 0.77, 0.37], [0.09, 2.55, 5.24], [1.57, 0.36, 8.26], [4.88, 2.32, 12.37], [11.41, 12.8, 1.8], [0.91, 8.22, 10.12], [7.18, 3.38, 9.21], [12.07, 7.35, 9.23], [11.94, 13.02, 9.48], [8.46, 9.57, 6.01], [3.47, 13.61, 3.86], [7.91, 7.11, 9.37], [3.34, 12.85, 13.58], [7.72, 6.98, 2.49], [0.64, 9.85, 14.1], [15.06, 2.41, 0.86], [8.43, 10.99, 10.18], [4.15, 6.52, 11.16], [8.96, 0.26, 1.1], [1.01, 6.31, 0.51], [11.64, 0.21, 6.54], [9.62, 5.77, 5.53], [14.4, 14.48, 4.31], [4.69, 12.78, 9.64], [0.52, 12.72, 10.9], [7.5, 13.26, 4.58], [3.89, 2.77, 3.72], [8.69, 3.06, 13.42], [11.2, 1.89, 1.37], [14.6, 7.73, 5.96], [3.17, 6.01, 4.97], [14.24, 3.23, 8.58], [7.77, 7.66, 13.25], [11.42, 8.73, 3.12], [3.28, 3.55, 8.16], [11.7, 4.45, 6.95], [0.87, 1.27, 12.74], [4.68, 9.09, 14.87], [5.46, 9.88, 3.57], [8.48, 14.56, 8.68], [9.56, 11.42, 13.82], [1.23, 11.48, 6.85], [8.64, 2.35, 4.82], [1.58, 9.25, 2.65], [12.18, 14.66, 13.51], [11.85, 8.29, 14.58], [12.23, 11.62, 5.98], [5.33, 5.12, 14.94]]}}, "density": {"method": "The volume that VASP's r²SCAN+rVV10 gave after the learned potential's quench.", "known_error": "It was about 4% under the measured density in 32 chalcogenide glasses and films.", "g_per_cm3": 5.84}, "thermal_conductivity": {"method": "Calculated by the harmonic theory of Allen and Feldman, in r²SCAN+rVV10 without spin, by our plane-wave PAW DFT code. That relaxed the cell's atoms again at its volume, to 0.003 eV/Å, and found its force constants by perturbation theory, at 300 eV and Γ. They were interpolated to 4×4×4 wavevectors, with the long-ranged forces of the Born charges. A mode's diffusivity sums its couplings to the others by the heat flux, and we gave that sum's delta function a Gaussian's standard deviation of 0.27 meV, which is four spacings of the lower half of the modes. The modes have Bose–Einstein statistics, and the structure is frozen at every temperature. Anharmonicity, the long free paths of sound waves, any electrons' heat and a film's interfaces are left out.", "known_error": "It usually reads low, and it failed its check on changes. For about 35 chalcogenide glasses and films at room temperature, it gave a median of about 0.75 of the measured value, and 0.6 to 1.15 for eight in ten. Most bulk selenides read about 0.7, as did Ge₂Sb₂Te₅, the best-measured film, while one laboratory's films and two Te-rich glasses mostly read high. It followed the changes among bulk Ge–Ga–Se glasses, but among like tellurides it did worse than assuming none. Other temperatures are unchecked, and many such glasses soften or crystallise below 600 K.", "cautions": ["Some of these results are doubtful; see the notes after them."], "at_300_k_w_per_m_k": 0.166, "along_x_y_and_z_at_300_k_w_per_m_k": [0.154, 0.185, 0.158], "by_temperature_w_per_m_k": {"100 K": 0.154, "150 K": 0.161, "200 K": 0.164, "250 K": 0.165, "300 K": 0.166, "400 K": 0.166, "500 K": 0.167, "600 K": 0.167}, "notes_on_the_results": {"cautions": ["In this cell, some interpolated modes away from Γ are imaginary, and are left out."]}}, "dielectric_response": {"method": "Perturbation theory in r²SCAN+rVV10 by our DFT code, on one shifted k-point, with the ions' part from the harmonic modes at Γ. One soft mode can dominate that part in a cell.", "known_error": "These weren't checked against measurements, and defect levels in a quenched cell's gap can inflate them. In 99 chalcogenide cells the electronic constant was a median 6% above that of a method in VASP, and the static one 9%. In this cell, the program warned that the k-points may be too few for this response.", "electronic_dielectric_constant": 21.0, "static_dielectric_constant": 55.9, "mean_born_charges_e": {"Sb": 3.08, "Te": -2.31}}, "notes_on_the_results": {"remarks": ["6 of the 6 melts showed Bragg peaks at first, and ended amorphous only when cooled again, faster."]}, "run_times": ["r²SCAN+rVV10 relaxation, perturbation theory with a field and Allen–Feldman sums in our DFT code (98 atoms): 3,048 s on 16 vCPUs (AMD EPYC)."]}